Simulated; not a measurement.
{"formula": "C12H26N8O10Pt", "space_group": "P-1", "property": "relaxed structure and formation energy", "method": {"name": "r²SCAN+rVV10", "program": "dft", "known_error": "On molecular and organic crystals with hydrogen in our tests, none with a Hubbard U, it put 14 formation energies 0.1 eV per atom below their measured enthalpies, and made volumes 5% too small, on average. Its competing phases and elements may have used any of our builds. Put on one zero, their energies agreed within 0.13 meV per atom in nine of ten, but about one magnetic run in fifty ended in another state."}, "notes": ["The values with spin–orbit coupling rest on a further run, with no atom moved. All the others leave it out.", "The hull is built from a list of measured and predicted phases of these elements, in the same method. Most of those were relaxed by a learned potential and then loosely by DFT, which in a few left the potential's cell as it was.", "In our tests the cohesive energies of 22 transition metals missed by 0.4 eV per atom on average, and a compound carries its elements' errors in proportion.", "The formation energy leaves out zero-point energy, which matters with so much hydrogen, and in our tests those of compounds rich in N–H bonds lay 0.06 to 0.19 eV per atom below their measured enthalpies.", "The cohesive energy is relative to free atoms, and not to free molecules.", "An organic compound can lie far above the hull and still keep, since its bonds change only over high barriers.", "The groups are judged by their atoms' distances, and leave out bonds to metals.", "A label such as C1 counts that element's sites, in the structure's order.", "The formation energy is relative to fcc Pt, graphite, O₂ molecules, N₂ molecules and H₂ molecules.", "Our list of phases has no other structure of this formula, so none was compared.", "In a crystal of molecules, the gap in r²SCAN+rVV10 was typically 35 to 45% narrower than by G₀W₀ in our tests.", "With spin–orbit coupling a gap in r²SCAN+rVV10 is usually too narrow, so it needn't be nearer the real one than the gap without."], "caution": "Some of these results are doubtful; see the notes after them.", "structure": {"cell": {"a": 7.303, "b": 7.386, "c": 10.587, "alpha": 69.54, "beta": 73.81, "gamma": 73.94}, "sites": [["Pt", "1a", 0, 0, 0], ["C", "2i", 0.0223, 0.7434, 0.6212], ["C", "2i", 0.0764, 0.7037, 0.4942], ["C", "2i", 0.1647, 0.1585, 0.3423], ["C", "2i", 0.2401, 0.1007, 0.2135], ["C", "2i", 0.2294, 0.148, 0.5553], ["C", "2i", 0.2786, 0.6026, 0.4487], ["O", "2i", 0.2869, 0.5869, 0.8649], ["O", "2i", 0.2866, 0.8892, 0.9451], ["O", "2i", 0.3494, 0.0977, 0.6311], ["O", "2i", 0.4608, 0.2914, 0.8844], ["O", "2i", 0.4023, 0.4667, 0.1447], ["N", "2i", -0.0499, 0.7331, 0.1336], ["N", "2i", 0.0449, 0.2439, 0.5913], ["N", "2i", 0.2851, 0.1078, 0.4303], ["N", "2i", 0.4506, 0.4711, 0.8679], ["H", "2i", 0.041, 0.2748, 0.7687], ["H", "2i", 0.1866, 0.2822, 0.8624], ["H", "2i", 0.1631, -0.0096, 0.2172], ["H", "2i", 0.1241, 0.6997, 0.6888], ["H", "2i", 0.0481, 0.618, 0.1066], ["H", "2i", 0.2845, 0.5376, 0.3694], ["H", "2i", 0.3002, 0.7826, 0.9035], ["H", "2i", 0.2108, 0.2273, 0.1249], ["H", "2i", 0.3958, 0.0405, 0.1987], ["H", "2i", 0.3327, 0.4898, 0.536], ["H", "2i", 0.3752, 0.7091, 0.4052], ["H", "2i", 0.3583, 0.8289, 1.0217], ["H", "2i", 0.4282, 0.0331, 0.4055]], "relaxed_in": "r²SCAN+rVV10", "before_relaxation": {"source": "a measured one from the Crystallography Open Database", "space_group": "P-1", "cell": {"a": 7.389, "b": 7.442, "c": 10.975, "alpha": 71.73, "beta": 78.2, "gamma": 74.3}, "sites": [["Pt", "1a", 0, 0, 0], ["C", "2i", 0.0333, 0.7321, 0.6141], ["C", "2i", 0.0763, 0.7141, 0.4874], ["C", "2i", 0.1486, 0.182, 0.3455], ["C", "2i", 0.2177, 0.1532, 0.2144], ["C", "2i", 0.2308, 0.1381, 0.5557], ["C", "2i", 0.2736, 0.6208, 0.4406], ["O", "2i", 0.248, 0.5173, 0.8871], ["O", "2i", 0.2674, 0.9139, 0.9128], ["O", "2i", 0.3551, 0.0768, 0.6288], ["O", "2i", 0.4499, 0.2454, 0.8909], ["O", "2i", 0.4501, 0.4945, 0.1469], ["N", "2i", 0.02, 0.7302, 0.127], ["N", "2i", 0.0502, 0.2246, 0.5959], ["N", "2i", 0.2749, 0.1191, 0.432], ["N", "2i", 0.4159, 0.4237, 0.8752], ["H", "2i", 0.0122, 0.259, 0.7925], ["H", "2i", 0.0578, 0.3298, 0.8892], ["H", "2i", 0.112, 0.1584, 0.1742], ["H", "2i", 0.1257, 0.6869, 0.6694], ["H", "2i", 0.1386, 0.6618, 0.1181], ["H", "2i", 0.2715, 0.5777, 0.3672], ["H", "2i", 0.278, 0.805, 0.897], ["H", "2i", 0.282, 0.2536, 0.1627], ["H", "2i", 0.3038, 0.029, 0.2218], ["H", "2i", 0.3234, 0.5117, 0.5085], ["H", "2i", 0.3524, 0.7133, 0.416], ["H", "2i", 0.362, 0.898, 0.953], ["H", "2i", 0.3892, 0.0643, 0.408]]}}, "values": {"formation_energy_eV_per_atom": -0.388, "energy_above_hull_meV_per_atom": 275, "cohesive_energy_eV_per_atom": 4.36, "band_gap_eV": 3.36, "gap_is_direct": false, "least_direct_gap_eV": 3.43, "density_g_per_cm3": 2.1, "volume_Å3_per_atom": 8.83, "magnetic_order": "none", "formation_energy_with_spin_orbit_eV_per_atom": -0.387, "band_gap_with_spin_orbit_eV": 3.1, "least_direct_gap_with_spin_orbit_eV": 3.12, "covalent_groups_of_non_metals_per_formula_unit": {"C6H8N2O": 2, "NO3": 2, "H2O": 2, "NH3": 2}, "dimensions_of_bonding": 0, "is_polar": false, "nearest_neighbours_Å": {"O–H": 0.99, "N–H": 1.02, "C–H": 1.08, "O–N": 1.24, "C–O": 1.25, "C–N": 1.33, "Pt–O": 2.02}, "neighbours": {"Pt": "2 O at 2.02 Å and 2 N at 2.04 Å [PtO₂N₂ square]", "C1": "1 H at 1.08 Å and 2 C at 1.38 and 1.40 Å (C–C–C 118°)", "C2 and C3": "1 N at 1.33 to 1.35 Å and 2 C at 1.38 to 1.49 Å", "C4 and C6": "3 H at 1.09 to 1.10 Å and 1 C at 1.48 to 1.49 Å", "C5": "1 O at 1.25 Å and 2 N at 1.36 and 1.38 Å", "O1, O4 and O5": "1 N at 1.24 to 1.26 Å", "O2": "2 H at 0.99 and 1.00 Å (106° apart) and 1 Pt at 2.02 Å", "O3": "1 C at 1.25 Å", "N1": "3 H (2 at 1.02 and 1 at 1.03 Å) and 1 Pt at 2.04 Å", "N2": "2 C at 1.33 and 1.36 Å (119° apart)", "N3": "1 H at 1.05 Å and 2 C at 1.35 and 1.38 Å (C–N–C 123°)", "N4": "3 O (1 at 1.24 and 2 at 1.26 Å)", "H1": "1 N at 1.03 Å, facing 1 N at 1.96 Å (N–H···N 171°)", "H2": "1 N at 1.02 Å, facing 1 O at 2.10 Å (N–H···O 172°)", "H3, H4, H6, H8, H9, H10 and H11": "1 C at 1.08 to 1.10 Å", "H5": "1 N at 1.02 Å, facing 1 O at 2.60 Å (N–H···O 131°)", "H7 and H12": "1 O at 0.99 to 1.00 Å, facing 1 O at 1.67 to 1.73 Å (O–H···O 163 to 167°)", "H13": "1 N at 1.05 Å, facing 1 O at 1.66 Å (N–H···O 177°)"}, "lowest_mixture_of_other_formulas": [{"formula": "NH4CH2O2N", "space_group": "Ibam", "share_of_atoms": 0.675, "formation_energy_eV_per_atom": -0.731, "structure_is_from": "the Materials Project"}, {"formula": "NH4HCO3", "space_group": "Pccn", "share_of_atoms": 0.175, "formation_energy_eV_per_atom": -0.965, "structure_is_from": "the Materials Project"}, {"formula": "C", "share_of_atoms": 0.132}, {"formula": "Pt", "share_of_atoms": 0.018}], "energy_above_that_mixture_meV_per_atom": 275}, "measured": ["The calculation began from the structure of COD 3500074 (Personal communication to COD, 2018)."], "notes_on_the_results": {"notes": ["DFT reaches this structure both by itself and after a learned potential has taken the relaxation's first steps. No distortion of lower symmetry was looked for, except any that an order of spins or orbitals brings, so the crystal may be unstable against one.", "The crystal's relaxation moved far from the starting structure.", "Its volume ends 8% smaller than in the measured structure from which it began. The calculation leaves out thermal and zero-point expansion.", "The strongest bonds, judged by their lengths, form separate C₆H₈ON₂, PtO₂N₂H₁₀ and NO₃ groups, and the shortest contact between those is O–H at 1.66 Å. That joins two of one kind of part, and not parts of different kinds. Between atoms other than H it is O–O at 2.65 Å.", "No moments survive from a start with parallel spins.", "The band gap is indirect, from the zone-boundary point k = (0.5, 0, 0) to Γ. The least direct gap lies at Γ. Here k is in the reciprocal axes of the conventional cell."]}, "run_times": {"relaxation_and_ground_state": ["The learned potential PET-MAD, first guess at the structure, which DFT may not use (57 atoms): 63 s on 4 vCPUs (AMD EPYC).", "r²SCAN+rVV10 single point, 3 runs (57 atoms, 18 k-points): from 6 s to 18 s (spin-polarised) on 16 vCPUs, summing to 32 s.", "r²SCAN+rVV10 relaxation, 5 runs (57 atoms): from 7 s (18 k-points, 2 steps) to 32 s (18 k-points, 18 steps) on 16 vCPUs (AMD EPYC), summing to 95 s.", "r²SCAN+rVV10 single point with band energies, 2 runs (57 atoms, 24 k-points): 11 s (bands at 37 k-points) and 18 s (bands at 91 k-points) on 16 vCPUs (AMD EPYC).", "r²SCAN+rVV10+SOC single point with band energies, 2 runs (57 atoms, 18 k-points): 17 s (with a search for the band edges over many further k-points) and 20 s (bands at 12 k-points) on 16 vCPUs (AMD EPYC).", "Together these used 56 vCPU-minutes."]}}